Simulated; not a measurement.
{"formula": "SrTi2O5", "space_group": "Cmcm", "property": "Seebeck coefficient against doping and temperature", "of": {"carriers": "holes"}, "method": {"name": "Boltzmann equation at a constant relaxation time, on r²SCAN's bands with spin–orbit coupling", "program": "The DFT code and BoltzTraP2 26.3.1", "known_error": "In our only tests with gaps over 1 eV in r²SCAN, on three oxides and TiCoSb, whose gaps reach 2.2 eV, it fell short of all 14 measured coefficients, typically by a third. Our checks add no k-points between the lines that a note describes, so a value can occasionally be off by several times what they show, above all where many bands cross near an edge, as in a supercell."}, "notes": ["Each mass is that of one parabolic band with as many holes and the same conductivity or Seebeck coefficient.", "While one sign of carrier conducts, the coefficient depends on how the relaxation time changes with energy, and not on its length. The second set of values has scattering in proportion to the density of states, which in doped crystals missed measurements by more, nearly always falling short, and sometimes had the wrong sign.", "Doping only moves the Fermi level in the static crystal's bands, which is crude at 10²¹ per cm³. Phonon drag and polarons are left out, and whether the crystal can be so doped or so heated isn't calculated.", "The remaining notes are on the crystal's structure and ground state.", "The gap in r²SCAN is typically 20 to 30% too narrow, by our tests."], "caution": "Some of these results are doubtful; see the notes after them.", "structure": {"cell": {"a": 3.873, "b": 10.052, "c": 10.027}, "sites": [["Sr", "4c", 0, 0.0734, 0.25], ["Ti", "8f", 0, 0.3614, 0.059], ["O", "4c", 0, 0.3181, 0.25], ["O", "8f", 0, 0.1734, 0.5327], ["O", "8f", 0, 0.4581, 0.6104]], "relaxed_in": "r²SCAN", "starting_structure": "a calculated one from the Alexandria database"}, "values": {"net_doping_per_cm3": [1e+18, 1e+19, 1e+20, 1e+21], "seebeck_coefficient_microvolt_per_K": {"300 K": [635, 437, 240, 66], "600 K": [705, 507, 310, 126], "900 K": [756, 557, 360, 172]}, "seebeck_coefficient_with_scattering_by_density_of_states_microvolt_per_K": {"300 K": [617, 419, 223, 44], "600 K": [674, 476, 278, 81], "900 K": [710, 511, 313, 116]}, "seebeck_coefficient_by_axis_microvolt_per_K": {"a": {"300 K": [621, 423, 225, 49], "600 K": [684, 485, 288, 102], "900 K": [741, 543, 346, 166]}, "b": {"300 K": [600, 402, 212, 130], "600 K": [855, 657, 468, 324], "900 K": [943, 744, 546, 345]}, "c": {"300 K": [638, 440, 243, 68], "600 K": [708, 510, 312, 127], "900 K": [755, 557, 359, 170]}}, "conductivity_over_relaxation_time_1e18_per_ohm_m_s": {"300 K": [0.024, 0.24, 2.4, 21], "600 K": [0.021, 0.21, 2.1, 18], "900 K": [0.017, 0.17, 1.7, 15]}, "conductivity_over_relaxation_time_by_axis_1e18_per_ohm_m_s": {"a": {"300 K": [0.011, 0.11, 1.1, 7.7], "600 K": [0.0084, 0.084, 0.82, 6.2], "900 K": [0.0063, 0.063, 0.62, 5.1]}, "b": {"300 K": [0.00022, 0.0022, 0.02, 0.16], "600 K": [0.00026, 0.0026, 0.027, 0.38], "900 K": [0.00051, 0.0051, 0.052, 0.66]}, "c": {"300 K": [0.061, 0.61, 6.0, 55], "600 K": [0.055, 0.55, 5.4, 48], "900 K": [0.046, 0.45, 4.5, 40]}}, "fermi_level_below_the_valence_band_top_eV": {"300 K": [-0.13, -0.07, -0.01, 0.11], "600 K": [-0.32, -0.2, -0.07, 0.09], "900 K": [-0.52, -0.34, -0.16, 0.05]}, "conductivity_mass_in_electron_masses": {"300 K": [1.2, 1.2, 1.2, 1.3], "600 K": [1.3, 1.3, 1.4, 1.5], "900 K": [1.6, 1.6, 1.6, 1.8]}, "seebeck_mass_in_electron_masses": {"300 K": [3.0, 3.0, 2.9, 2.2], "600 K": [2.6, 2.6, 2.6, 2.4], "900 K": [2.5, 2.5, 2.5, 2.5]}, "highest_power_factor_over_relaxation_time_1e10_W_per_m_K2_s": {"300 K": 16, "600 K": 31, "900 K": 45}, "doping_at_that_power_factor_per_cm3": {"300 K": 2e+20, "600 K": 6e+20, "900 K": 1e+21}, "seebeck_coefficient_at_that_power_factor_microvolt_per_K": {"300 K": 167, "600 K": 167, "900 K": 172}, "gap_of_these_bands_eV": 2.75}, "ground_state": {"method": "r²SCAN", "program": "dft", "energy_above_hull_meV_per_atom": 65, "magnetic_order": "none"}, "notes_on_the_results": {"notes": ["The bands have a gap of 2.75 eV, against a gap of 2.75 eV without spin–orbit coupling.", "Within 0.3 eV of their top, the valence bands have maxima at the zone-boundary point k = (0, 1, 0) (one valley) and at a point near k = (0.42, 0.16, 0) (2 valleys, 0.25 eV lower). Here k is in the reciprocal axes of the conventional cell. Valleys with a barrier of under 15 meV between them count as one. Where two bands cross, the interpolation can make the crossing look like a valley.", "The sums count the calculated bands' states within 1.2 eV of the band edges, with BoltzTraP2's limit on the Fermi function's argument (fd._FD_XMAX) set to 60. For the second set, our script finds the mean squared velocity at each energy in bins of 0.005 meV, on up to eight randomly shifted k-meshes.", "BoltzTraP2 interpolated the bands from 1,269 k-points that symmetry leaves distinct, and misses further points near the edges by about 1 meV. The crystal's lattice planes lie up to 10.0 Å apart, so each k-point near a band edge was put on a line of 16 across the zone, at right angles to those planes. As a check, the sums were repeated with lines of half as many, and with a Fourier series that is smoother from one line to the next, each time with other random shifts. That changes the given tables of Seebeck coefficients and conductivities by 1% or less, with a coefficient's size taken as at least 86 μV/K and at most 500.", "The values without an axis are for grains of all orientations side by side. It can conduct under 5% as well along b as it does at best, so the coefficient there is of little use.", "The highest power factor is sought among the dopings of 10¹⁷ to 10²¹ per cm³ that give the coefficient the carriers' own sign, and leave the Fermi level within 0.5 eV of the gap. At 900 K it is still rising at one of those limits.", "The remaining notes are on the crystal's structure and ground state.", "Another structure of this formula, one built by analogy with a form of BaTi₂O₅, in space group C2, lies 53 meV per atom below the crystal."]}, "run_times": {"this_property": ["r²SCAN+SOC single point with band energies, 3 runs (16 atoms, 48 k-points): from 15 s (bands at 50 k-points) to 40 s (bands at 127 k-points) on 16 vCPUs (AMD EPYC), summing to 74 s.", "r²SCAN+SOC single point with band energies, 5 runs (16 atoms, 48 k-points): from 39 s to 2.3 min (both of those: bands at 210 k-points) on 16 vCPUs (Intel Xeon), summing to 7.9 min.", "BoltzTraP2, band interpolation and Boltzmann transport, 3 runs (16 atoms, 17 bands): from 42 s (665 irreducible k-points) to 47 s (1,269 irreducible k-points) on 4 vCPUs (AMD EPYC), summing to 2.2 min.", "BoltzTraP2, band interpolation and search for valleys (16 atoms, 17 bands, 226 irreducible k-points): 3 s on 4 vCPUs (Intel Xeon).", "Together these used 2.6 vCPU-hours."]}}